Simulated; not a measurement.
{"formula": "Y2ScZn3", "space_group": "P4/mmm", "property": "relaxed structure and formation energy", "method": {"name": "r²SCAN", "program": "dft", "known_error": "On alloys and other crystals with few anions or none in our tests, it missed measured formation enthalpies by 0.05 eV per atom and volumes by 1.5% on average. Its competing phases and elements may have used any of our builds. Put on one zero, their energies agreed within 0.13 meV per atom in nine of ten, but about one magnetic run in fifty ended in another state."}, "notes": ["A learned potential took the relaxation's first steps, and DFT finished it. No distortion of lower symmetry was looked for, except any that an order of spins or orbitals brings, so the crystal may be unstable against one.", "The hull is built from a list of measured and predicted phases of these elements, in the same method. Most of those were relaxed by a learned potential and then loosely by DFT, which in a few left the potential's cell as it was.", "In our tests the cohesive energies of 22 transition metals missed by 0.4 eV per atom on average, and a compound carries its elements' errors in proportion.", "The states at the Fermi level are averaged over about 0.1 eV.", "A label such as Zn1 counts that element's sites, in the structure's order.", "The formation energy is relative to hcp Y (ferromagnetic in r²SCAN, unlike the real metal; the moments lower that metal by about 40 meV per Y atom), hcp Sc (ferromagnetic in r²SCAN, unlike the real metal; the moments lower that metal by about 40 meV per Sc atom) and hcp Zn.", "Our list of phases has no other structure of this formula, so none was compared."], "values": {"formation_energy_eV_per_atom": -0.384, "energy_above_hull_meV_per_atom": 9, "cohesive_energy_eV_per_atom": 3.16, "band_gap_eV": 0.0, "states_at_fermi_level_per_eV_per_atom": 0.89, "unenhanced_sommerfeld_coefficient_mJ_per_K2_per_mol_of_atoms": 2.09, "density_g_per_cm3": 5.47, "volume_Å3_per_atom": 21.21, "magnetic_order": "none", "dimensions_of_bonding": 3, "is_polar": false, "nearest_neighbours_Å": {"Sc–Zn": 2.89, "Y–Zn": 3.06}, "neighbours": {"Y": "8 Zn (4 at 3.06 and 4 at 3.11 Å), 1 Sc at 3.42 Å and 5 Y (4 at 3.48 and 1 at 3.65 Å)", "Sc": "8 Zn at 2.89 Å, 2 Y at 3.42 Å and 4 Sc at 3.48 Å", "Zn1": "8 Y at 3.06 Å", "Zn2": "4 Sc at 2.89 Å, 1 Zn at 3.04 Å and 4 Y at 3.11 Å"}, "lowest_mixture_of_other_formulas": [{"formula": "YZn", "space_group": "Pm-3m", "share_of_atoms": 0.667, "formation_energy_eV_per_atom": -0.385, "structure_is_from": "the Materials Project"}, {"formula": "ScZn", "space_group": "Pm-3m", "share_of_atoms": 0.333, "formation_energy_eV_per_atom": -0.407, "structure_is_from": "the Materials Project"}], "energy_above_that_mixture_meV_per_atom": 9}, "structure": {"cell": {"a": 3.483, "c": 10.489}, "sites": [["Y", "2g", 0, 0, 0.3261], ["Sc", "1a", 0, 0, 0], ["Zn", "1d", 0.5, 0.5, 0.5], ["Zn", "2h", 0.5, 0.5, 0.145]], "relaxed_in": "r²SCAN", "before_relaxation": {"source": "a calculated one from the Alexandria database", "space_group": "P4/mmm", "cell": {"a": 3.502, "c": 10.538}, "sites": [["Y", "2g", 0, 0, 0.3266], ["Sc", "1a", 0, 0, 0], ["Zn", "1d", 0.5, 0.5, 0.5], ["Zn", "2h", 0.5, 0.5, 0.1461]]}}, "notes_on_the_results": {"notes": ["The relaxed crystal is itself among the listed phases, one from Alexandria.", "No lower state came from starting with parallel or opposed spins."]}, "run_times": {"relaxation_and_ground_state": ["The learned potential PET-MAD, first guess at the structure, which DFT may not use (6 atoms): 21 s on 4 vCPUs (Intel Xeon).", "r²SCAN single point, 16 runs: from 8 s (6 atoms, 384 k-points, light settings) to 28 s (12 atoms, 196 k-points, spin-polarised, light settings) on 4 vCPUs (AMD EPYC), summing to 4.0 min.", "r²SCAN single point, 2 runs (12 atoms, spin-polarised, light settings): 11 s (192 k-points) and 12 s (200 k-points) on 16 vCPUs (AMD EPYC).", "r²SCAN relaxation (6 atoms, 288 k-points, 4 steps): 11 s on 4 vCPUs (AMD EPYC).", "r²SCAN single point with band energies (6 atoms, 384 k-points, bands at 164 k-points): 13 s on 4 vCPUs (AMD EPYC).", "Together these used 25 vCPU-minutes."]}}